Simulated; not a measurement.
{"formula": "Y2Zn4Ga3Al", "space_group": "P-4m2", "property": "relaxed structure and formation energy", "method": {"name": "r²SCAN", "program": "dft", "known_error": "On alloys and other crystals with few anions or none in our tests, it missed measured formation enthalpies by 0.05 eV per atom and volumes by 1.5% on average. Its competing phases and elements may have used one too. Put on one zero, their energies agreed within 0.13 meV per atom in nine of ten, but about one magnetic run in fifty ended in another state."}, "notes": ["A learned potential took the relaxation's first steps, and DFT finished it. No distortion of lower symmetry was looked for, except any that an order of spins or orbitals brings, so the crystal may be unstable against one.", "The hull is built from a list of measured and predicted phases of these elements, in the same method. Most of those were relaxed by a learned potential and then loosely by DFT, which in a few left the potential's cell as it was.", "In our tests the cohesive energies of 22 transition metals missed by 0.4 eV per atom on average, and a compound carries its elements' errors in proportion.", "The states at the Fermi level are averaged over about 0.1 eV.", "A label such as Zn1 counts that element's sites, in the structure's order.", "Our list of phases has no other structure of this formula, so none was compared."], "values": {"formation_energy_eV_per_atom": -0.502, "energy_above_hull_meV_per_atom": 8, "cohesive_energy_eV_per_atom": 3.13, "band_gap_eV": 0.0, "states_at_fermi_level_per_eV_per_atom": 0.23, "unenhanced_sommerfeld_coefficient_mJ_per_K2_per_mol_of_atoms": 0.55, "density_g_per_cm3": 6.26, "volume_Å3_per_atom": 17.93, "magnetic_order": "none", "dimensions_of_bonding": 3, "is_polar": false, "nearest_neighbours_Å": {"Zn–Ga": 2.39, "Zn–Al": 2.55, "Y–Ga": 3.11}, "neighbours": {"Y": "6 Ga (4 at 3.11 and 2 at 3.41 Å), 8 Zn (4 at 3.12 and 4 at 3.35 Å) and 2 Al at 3.41 Å", "Zn1 and Zn2": "4 Ga at 2.52 Å, 4 Zn at 2.88 Å and 4 Y at 3.35 Å [distorted cuboctahedron]", "Zn3": "3 Ga (1 at 2.39 and 2 at 2.55 Å), 2 Al at 2.55 Å and 4 Y at 3.12 Å", "Ga1": "4 Zn at 2.55 Å, 4 Al at 2.88 Å and 4 Y at 3.41 Å [distorted cuboctahedron]", "Ga2": "5 Zn (1 at 2.39 and 4 at 2.52 Å) and 4 Y at 3.11 Å", "Al": "4 Zn at 2.55 Å, 4 Ga at 2.88 Å and 4 Y at 3.41 Å [distorted cuboctahedron]"}, "lowest_mixture_of_other_formulas": [{"formula": "YZn2Ga2", "space_group": "I4/mmm", "share_of_atoms": 0.75, "formation_energy_eV_per_atom": -0.524, "structure_is_by_analogy": true}, {"formula": "YZn2Al2", "space_group": "I4/mmm", "share_of_atoms": 0.25, "formation_energy_eV_per_atom": -0.467, "structure_is_by_analogy": true}], "energy_above_that_mixture_meV_per_atom": 8}, "structure": {"cell": {"a": 4.074, "c": 10.805}, "sites": [["Y", "2g", 0, 0.5, 0.2466], ["Zn", "1a", 0, 0, 0], ["Zn", "1b", 0.5, 0.5, 0], ["Zn", "2g", 0, 0.5, 0.6414], ["Ga", "1c", 0.5, 0.5, 0.5], ["Ga", "2g", 0, 0.5, 0.8626], ["Al", "1d", 0, 0, 0.5]], "relaxed_in": "r²SCAN", "before_relaxation": {"source": "a calculated one from the Alexandria database", "space_group": "P-4m2", "cell": {"a": 4.135, "c": 10.764}, "sites": [["Y", "2g", 0, 0.5, 0.2481], ["Zn", "1a", 0, 0, 0], ["Zn", "1b", 0.5, 0.5, 0], ["Zn", "2g", 0, 0.5, 0.6404], ["Ga", "1c", 0.5, 0.5, 0.5], ["Ga", "2g", 0, 0.5, 0.8629], ["Al", "1d", 0, 0, 0.5]]}}, "notes_on_the_results": {"notes": ["The formation energy is relative to hcp Y (ferromagnetic in r²SCAN, unlike the real metal; the moments lower that metal by about 40 meV per Y atom), hcp Zn, α-Ga and fcc Al.", "No lower state came from starting with parallel spins."]}, "run_times": {"relaxation_and_ground_state": ["The learned potential PET-MAD, first guess at the structure, which DFT may not use (10 atoms): 18 s on 4 vCPUs (Intel Xeon).", "r²SCAN single point, 5 runs (10 atoms): from 12 s (196 k-points, light settings) to 23 s (486 k-points) on 4 vCPUs (AMD EPYC), summing to 97 s.", "r²SCAN relaxation, 2 runs (10 atoms): 11 s (256 k-points, 5 steps) and 13 s (486 k-points, 4 steps) on 16 vCPUs (AMD EPYC).", "r²SCAN single point with band energies (10 atoms, 256 k-points, bands at 126 k-points): 11 s on 16 vCPUs (AMD EPYC).", "Together these used 17 vCPU-minutes."]}}